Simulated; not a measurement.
{"formula": "TiGeO4", "space_group": "Cmmm", "property": "point defect", "of": {"defect": "interstitial O"}, "method": {"name": "HSE06 supercell at one k-point, with the atoms held where r²SCAN left them after a search in PBEsol, and corrected for its size", "program": "VASP 6.6.1, with our DFT code for the band gap and the permittivities, and pydefect 0.10.1 for the correction", "known_error": "This sort of defect wasn't checked systematically, but donors' levels deeper than 0.1 eV were 0.3 eV from measured ones on average, and anion vacancies' 0.5 eV."}, "notes": ["Charges from 0 to −2 were calculated, in a supercell of 78 atoms whose images lie 9.5 Å apart. There, at one mean-value k-point, away from Γ, VASP relaxed nine defect structures with PBEsol, and then, with r²SCAN, the best at each charge that the defect held. A relaxation stops, often at its first step in the second functional, once it is predicted to gain under 4 meV more in the first or 8 meV in the second, and that gain is counted. One that runs out of steps may have up to 50 meV left. The size correction (after Kumagai and Oba) uses a static permittivity of 23 to 109 by axis.", "Only its likeliest places were calculated, so a lower one may have been missed. Only the nearest neighbours are listed, so longer bonds may be left out.", "In such a compound of Ti, HSE06's gap may be too wide as well as too narrow, and the levels' depths err with it.", "The remaining notes are on the crystal's structure and ground state.", "The gap in r²SCAN is typically 20 to 30% too narrow, by our tests."], "caution": "Some of these results are doubtful; see the notes after them.", "values": {"host_band_gap_eV": 2.9, "stable_charges": [0, -2], "further_charges_may_be_stable": true, "transition_levels": [{"charges": "0/-2", "above_valence_band_eV": 2.72, "below_conduction_band_eV": 0.18}]}, "structure": {"cell": {"a": 6.384, "b": 6.42, "c": 2.894}, "sites": [["Ti", "2a", 0, 0, 0], ["Ge", "2c", 0.5, 0, 0.5], ["O", "4h", 0.2002, 0, 0.5], ["O", "4i", 0, 0.3098, 0]], "relaxed_in": "r²SCAN", "starting_structure": "a calculated one, made by putting other elements into a structure from the Materials Project or the Crystallography Open Database and relaxing it with the learned potential PET-OMat"}, "ground_state": {"method": "r²SCAN", "program": "our DFT code", "energy_above_hull_meV_per_atom": 15, "magnetic_order": "none"}, "notes_on_the_results": {"notes": ["VASP then ran HSE06 on four of the defect's structures and on the perfect cell, with the atoms held. Those are the states that were stable in r²SCAN or might become so, and the hybrid hasn't tested any other charge. The valence-band top is the perfect cell's highest level, moved by r²SCAN's step from its k-point to the true top, and the gap of 2.9 eV is HSE06's by our DFT code.", "As the Fermi level rises through the gap, the defect's charge goes from 0 to −2. (0/−2) lies 2.72 eV above the valence-band top and 0.18 eV below the conduction-band bottom. It takes more than one electron at once (negative U), and there the charge −1 lies 0.57 eV higher. No positive state was found to be stable in the gap.", "Counting from the valence-band top, the study from r²SCAN's energies, in the same gap, has (0/−2) at 2.57 eV.", "At a charge of −2, it has 1 Ge at 1.91 Å, 2 Ti at 1.93 Å and 3 O at 2.09 to 2.15 Å, and one O atom has moved 0.7 Å away from it. At a charge of 0, it has 1 O at 1.43 Å, and one O atom has moved 0.7 Å away from it.", "At a charge of 0, HSE06 leaves a force of 1.2 eV/Å, net of any in the perfect cell, on an atom, so that state might gain up to some tenths of an eV by relaxing.", "No run was made at a positive charge, since the search stops where PBEsol shows no level of the defect's own for more holes, so such a state isn't ruled out. That near the conduction-band bottom, and at so high a charge, (0/−2) may not lie in the gap at all, given the error of the correction for the cell's size."]}, "run_times": {"this_property": ["Our DFT code, r²SCAN single point (6 atoms, 144 k-points): 5 s on 4 vCPUs (Intel Xeon 6975P-C).", "Our DFT code, HSE06 single point with band energies (6 atoms, 200 k-points, bands at 1 k-point): 20 s on 16 vCPUs (Intel Xeon).", "Our DFT code, r²SCAN single point with band energies (6 atoms, 432 k-points, bands at 4 k-points): 5 s on 4 vCPUs (AMD EPYC 9R45).", "Our DFT code, r²SCAN DFPT Γ-point phonons, permittivity and Born charges with their ground state (6 atoms, 252 k-points, further k-points of its own for the field's response): 43 s on 4 vCPUs (Intel Xeon 6975P-C).", "Our DFT code, r²SCAN DFPT Γ-point phonons with their ground state (6 atoms, 1,000 k-points): 91 s on 4 vCPUs (Intel Xeon Platinum 8488C).", "pydefect, finite-size charge corrections, 16 runs: 2 to 9 s each on 4 vCPUs, summing to 59 s.", "Its runs, timed or not, include those on the perfect crystal, and the semilocal search for the defect's structures."]}}